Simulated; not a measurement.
{"stack_from_the_bottom_up": "Ru(0001) | CuAl(010)", "subject": "The electrical resistance and the adhesion of a clean, sharp join of two conductors, as at the floor of a via in a chip's wiring.", "series": ["Sharp joins with Ru(0001) (what changes is the other conductor, and with it the match of the lattices)", "Sharp joins with CuAl(010) (what changes is the other conductor, and with it the match of the lattices)"], "method": {"structure": "Plane-wave PAW r²SCAN in our DFT code, at 0 K, with a smooth cutoff centred on 450 eV and no spin–orbit coupling. The slab has 107 atoms and 69 Å², with vacuum beyond it and a dipole correction. Its crystals share one plane lattice, at which each bulk was relaxed along the normal. Each lead's outer planes keep that bulk's spacing, and the upper ones move as one block. The rest was relaxed with 12 k-points in the plane and 0.2 eV of Gaussian smearing, without spin.", "search": "The learned potentials PET-MAD-XS and PET-MAD proposed forms, in 900 relaxations and short anneals. Those varied each crystal's translation and twin, and the number of each lead's atoms at its face (by whole formula units), which come from or go to its bulk. The first, independent searches ended 0.01 and 0.22 J/m² over PET-MAD's lowest, and others went on from their forms, so a lower one may well exist. r²SCAN relaxed 6 forms, and the lowest that kept both leads' crystals whole is given. The faces, their terminations and orientation, and the repeat were chosen, and not searched. The interfaces were kept sharp, so mixing and reaction weren't tried.", "resistance": "Landauer transmission at zero bias between two semi-infinite perfect crystals, from plane-wave PAW DFT in our DFT code, in r²SCAN, PBEsol and LAK (the meta-GGA of Lebeda, Aschebrock and Kümmel), all on one structure. The junction's potential comes from a slab of 212 atoms, with about 15 Å or more of each crystal, k-points that span 38 Å or more, a Gaussian smearing of 0.1 eV and no search for lower electronic states. Each crystal's potential comes from a bulk run of its own. The plane waves fade out smoothly around 450 eV in r²SCAN, 360 eV in PBEsol and 570 eV in LAK. The conductance per area, G, is averaged over the electrons' energies at 300 K, with the atoms at rest, and is summed over 72 inequivalent k-points in r²SCAN, on a fixed mesh of 14×10. With G₁ and G₂ the perfect crystals' ballistic conductances, the specific resistance is 1/G − (1/G₁ + 1/G₂)/2, a formula that takes the arriving electrons' directions to be randomised. 1 fΩ m² is 10⁻¹⁵ Ω m².", "adhesion": "The work of adhesion parts two materials. A bare lead is left with a perfect, pure face, for which any atoms come from or go to its bulk. Each half keeps the stack's plane lattice, and was shaken and relaxed by r²SCAN, with no search for reconstructions. The energies are single points with 28 k-points and 0.15 eV of smearing, extrapolated to none, each with a search for lower electronic states, which tries other magnetic orders in r²SCAN only. PBEsol and RPBE use r²SCAN's structures, scaled evenly to their own mean volume of the two leads."}, "checks_and_errors": {"resistance": "This method missed its lab check. On sharp joins of 27 pairs of elemental metals, the main method differed from the resistances measured in cold, mostly sputtered multilayers by a factor of 1.8 on average, with 16 too high, and several off by over threefold. A magnet counted by a quarter of the sum of its two spins' resistances. Without the 4 pairs that mix most in those samples the mean factor was 1.6. Where two pairs' measurements differ by over 75%, it ordered them rightly 83% of the time. Through a layer of h-BN it was many orders of magnitude under the one measurement, whose transferred sheet may not have been in clean contact. We found no usable measurement for a conducting liner, a residue or a compound's join. As a second code, SIESTA with TBtrans repeated 88 of our smaller junctions in PBEsol, on the same structures and by the same formula. Of those, 53 had a liner or residue, and 81 were drawn at random. It gave no result on 2 more. It hadn't finished 2 more. Our DFT code's whole resistance differed from SIESTA's by a median 1.9%, and by at most 17%.", "adhesion": "Works of adhesion missed our lab check, on 12 similar pairs, nearly all with Cu. Clean cells at 0 K differed from the measurements, most of which were made hot, by 99% of their size on average (10 too high).", "our_tests_of_these_stacks": "In 12 stacks, longer leads with refined k-points moved the resistance by under 4%, but by 9% through graphene. In eight, denser k-points moved the work by under 1%. Relaxing 4 Å more of each lead moved the work by up to 3%, and the resistance by up to 4% in six joins and by 5, 9 and 21% through three crystalline films. In 12 joins drawn at random, a search of twice the effort from another seed found a form over 0.01 J/m² lower once, by 0.02 J/m². Another orientation can change both values far more. ", "limits": "A real join is often rough, mixed or contaminated. A small repeat has no widely spaced misfit dislocations, and fixes the crystals' orientation and strain."}, "layers_in_r²SCAN": {"lower Ru": {"crystal": "hcp", "surface_cells": 11, "principal_strains_in_the_plane_percent": [1.0, -2.6], "strain_along_the_normal_percent": 0.5}, "upper CuAl": {"crystal": "space group C2/m", "axes_of_its_indices_A": [12.0, 4.1, 6.9], "surface_cells": 1, "principal_strains_in_the_plane_percent": [2.7, -1.0], "strain_along_the_normal_percent": -0.5, "least_angle_between_its_closest_rows_and_those_of_the_crystal_below_deg": 5}, "atoms_added_to_the_lower_and_the_upper_lead's_perfect_face": [0, 2]}, "resistance": {"by_method": {"r²SCAN": {"specific_resistance_fOhm_m2": 3.82, "conductance_per_fOhm_m2": 0.2038, "perfect_crystal's_ballistic_conductance_per_fOhm_m2": {"lower Ru": 1.7, "upper CuAl": 0.629}, "percent_of_channels_reflected": {"lower Ru": 88.0, "upper CuAl": 67.6}, "percent_that_must_reflect_for_want_of_a_channel_at_the_same_wavevector_of_this_cell": {"lower Ru": 63.0, "upper CuAl": 0.0}, "change_in_the_resistance_on_every_other_k_point_percent": 1.5}, "PBEsol": {"specific_resistance_fOhm_m2": 3.7, "conductance_per_fOhm_m2": 0.2092, "perfect_crystal's_ballistic_conductance_per_fOhm_m2": {"lower Ru": 1.69, "upper CuAl": 0.639}, "percent_of_channels_reflected": {"lower Ru": 87.6, "upper CuAl": 67.2}, "percent_that_must_reflect_for_want_of_a_channel_at_the_same_wavevector_of_this_cell": {"lower Ru": 62.0, "upper CuAl": 0.0}, "change_in_the_resistance_on_every_other_k_point_percent": 2.3}, "LAK": {"specific_resistance_fOhm_m2": 3.78, "conductance_per_fOhm_m2": 0.2053, "perfect_crystal's_ballistic_conductance_per_fOhm_m2": {"lower Ru": 1.71, "upper CuAl": 0.627}, "percent_of_channels_reflected": {"lower Ru": 88.0, "upper CuAl": 67.2}, "percent_that_must_reflect_for_want_of_a_channel_at_the_same_wavevector_of_this_cell": {"lower Ru": 63.0, "upper CuAl": 0.0}, "change_in_the_resistance_on_every_other_k_point_percent": 1.9}}, "range_across_methods_as_percent_of_their_mean": 3.1, "what_it_adds_to_a_via_of_10_by_10_nm_in_r²SCAN_ohm": 38.2, "specific_resistance_if_the_join_scattered_every_electron_at_random_from_r²SCAN's_leads_fOhm_m2": 1.09}, "adhesion": {"lower Ru | upper CuAl": {"work_of_adhesion_J_m2": {"r²SCAN": 4.12, "PBEsol": 4.31, "RPBE": 3.44}, "work_functions_of_the_parted_faces_in_r²SCAN_eV": {"lower half": 5.0, "upper half": 4.74}}}, "other_low_forms": [{"r²SCAN_energy_over_the_given_form_J_m2": 0.033, "r²SCAN_specific_resistance_fOhm_m2": 3.53}], "with_copper_for_comparison": {"Cu(111) | Ru(0001)": {"specific_resistance_fOhm_m2": {"r²SCAN": 1.05, "PBEsol": 1.06, "LAK": 1.04}, "work_of_adhesion_J_m2": {"r²SCAN": 3.33, "PBEsol": 3.56, "RPBE": 2.57}}}, "bonds_and_charges_in_r²SCAN": {"lower Ru | upper CuAl": {"spacing_of_the_two_first_layers_A": 2.14, "their_ranges_of_heights_A": [0.05, 0.2], "pairs_of_the_two_materials": {"Ru-Al": {"shortest_A": 2.54, "within_3.19_A": {"per_nm2": 26.3, "mean_A": 2.6}}, "Ru-Cu": {"shortest_A": 2.66, "within_3.32_A": {"per_nm2": 21.9, "mean_A": 2.7}}}, "atoms_at_the_interface": {"lower Ru": {"Ru": {"atoms": 11, "mean_bader_charge_e": -0.53}}, "upper CuAl": {"Al": {"atoms": 6, "mean_bader_charge_e": 1.56}, "Cu": {"atoms": 5, "mean_bader_charge_e": -0.67}}}}, "the leads' deeper relaxed planes": {"lower Ru": {"Ru": {"atoms": 22, "mean_bader_charge_e": 0.01}}, "upper CuAl": {"Cu": {"atoms": 11, "mean_bader_charge_e": -1.23}, "Al": {"atoms": 10, "mean_bader_charge_e": 1.32}}}, "net_bader_charge_e_per_nm2": {"lower Ru": -8.3, "upper CuAl": 8.3}}, "structure": {"about": "The relaxed slab. Its first 22 atoms and its next 20 are perfect crystal, which the lower and the upper lead continue.", "cell_A": [[7.0046, 0.0, 0.0], [0.2582, 9.7798, 0.0], [0.0, 0.0, 33.0]], "atoms_A": [["Ru", 0.007, -0.001, 8.641], ["Ru", 6.445, 2.666, 8.641], ["Ru", 5.879, 5.333, 8.641], ["Ru", 5.312, 8.001, 8.641], ["Ru", 4.488, 0.888, 8.641], ["Ru", 3.921, 3.555, 8.641], ["Ru", 3.355, 6.222, 8.641], ["Ru", 2.789, 8.89, 8.641], ["Ru", 1.964, 1.777, 8.641], ["Ru", 1.398, 4.444, 8.641], ["Ru", 0.831, 7.111, 8.641], ["Ru", 1.281, 8.596, 6.5], ["Ru", 0.457, 1.483, 6.5], ["Ru", 6.895, 4.15, 6.5], ["Ru", 6.329, 6.817, 6.5], ["Ru", 5.762, 9.485, 6.5], ["Ru", 4.938, 2.372, 6.5], ["Ru", 4.371, 5.039, 6.5], ["Ru", 3.805, 7.706, 6.5], ["Ru", 2.98, 0.594, 6.5], ["Ru", 2.414, 3.261, 6.5], ["Ru", 1.848, 5.928, 6.5], ["Al", 4.765, 7.205, 23.39], ["Al", 2.445, 0.792, 23.39], ["Al", 6.827, 3.838, 23.39], ["Al", 0.44, 8.407, 23.39], ["Al", 2.085, 6.002, 23.39], ["Cu", 4.636, 2.315, 23.39], ["Cu", 4.94, 9.581, 23.39], ["Cu", 4.589, 4.829, 23.39], ["Cu", 6.962, 1.249, 23.39], ["Cu", 2.309, 3.381, 23.39], ["Al", 1.133, 2.315, 25.413], ["Al", 6.076, 5.682, 25.413], ["Al", 3.453, 8.728, 25.413], ["Al", 3.813, 3.517, 25.413], ["Al", 5.458, 1.112, 25.413], ["Cu", 1.262, 7.205, 25.413], ["Cu", 1.309, 4.691, 25.413], ["Cu", 1.216, 9.718, 25.413], ["Cu", 3.589, 6.139, 25.413], ["Cu", 5.941, 8.271, 25.413], ["Ru", 0.0, 0.004, 12.935], ["Ru", 6.436, 2.664, 12.91], ["Ru", 5.87, 5.338, 12.929], ["Ru", 5.31, 7.995, 12.898], ["Ru", 4.469, 0.891, 12.936], ["Ru", 3.915, 3.553, 12.922], ["Ru", 3.344, 6.221, 12.914], ["Ru", 2.789, 8.884, 12.938], ["Ru", 1.954, 1.773, 12.91], ["Ru", 1.391, 4.446, 12.947], ["Ru", 0.828, 7.102, 12.902], ["Ru", 1.28, 8.598, 10.786], ["Ru", 0.454, 1.482, 10.782], ["Ru", 6.891, 4.153, 10.788], ["Ru", 6.329, 6.814, 10.778], ["Ru", 5.757, 9.489, 10.784], ["Ru", 4.935, 2.37, 10.786], ["Ru", 4.368, 5.038, 10.785], ["Ru", 3.802, 7.707, 10.781], ["Ru", 2.976, 0.592, 10.787], ["Ru", 2.411, 3.262, 10.786], ["Ru", 1.845, 5.924, 10.781], ["Al", 0.012, 0.032, 17.05], ["Al", 5.853, 5.473, 17.109], ["Al", 2.831, 8.734, 17.136], ["Al", 1.358, 4.391, 17.072], ["Al", 4.449, 0.905, 17.091], ["Cu", 6.576, 6.516, 19.287], ["Cu", 6.395, 2.675, 17.244], ["Cu", 0.897, 7.091, 17.24], ["Cu", 3.393, 6.197, 17.237], ["Cu", 5.424, 8.035, 17.225], ["Al", 4.249, 7.442, 19.299], ["Al", 2.723, 0.732, 19.45], ["Al", 6.805, 3.887, 19.429], ["Al", 0.885, 8.571, 19.304], ["Al", 2.021, 5.873, 19.283], ["Cu", 4.736, 2.343, 19.263], ["Cu", 5.406, 9.616, 19.227], ["Cu", 4.501, 4.916, 19.3], ["Cu", 0.218, 1.356, 19.261], ["Cu", 2.295, 3.295, 19.263], ["Al", 1.177, 2.327, 21.38], ["Al", 5.99, 5.647, 21.49], ["Al", 3.402, 8.679, 21.544], ["Al", 3.818, 3.506, 21.322], ["Al", 5.528, 1.13, 21.329], ["Cu", 1.178, 7.172, 21.355], ["Cu", 1.307, 4.686, 21.367], ["Cu", 1.226, 9.743, 21.395], ["Cu", 3.507, 6.139, 21.356], ["Cu", 5.917, 8.238, 21.274], ["Cu", 1.905, 1.784, 17.254], ["Al", 3.912, 3.563, 17.139], ["Ru", 2.939, 0.592, 15.056], ["Ru", 4.346, 5.052, 15.027], ["Ru", 0.443, 1.513, 15.014], ["Ru", 1.842, 5.951, 15.022], ["Ru", 5.74, 9.472, 15.013], ["Ru", 3.825, 7.678, 15.018], ["Ru", 2.401, 3.237, 15.03], ["Ru", 6.86, 4.141, 15.038], ["Ru", 4.934, 2.377, 15.026], ["Ru", 1.271, 8.57, 15.025], ["Ru", 6.33, 6.844, 15.008]]}, "run_times": ["r²SCAN relaxation of a bulk crystal, in our DFT code, 2 runs (2 to 10 atoms): 7 to 211 s each on 8 vCPUs (AMD EPYC).", "r²SCAN relaxation of the bulk crystals on their common plane lattice, in our DFT code (10 atoms): 99 s on 16 vCPUs (AMD EPYC).", "search for the stack's forms with the learned potentials PET-MAD-XS and PET-MAD, 4 runs (105 to 107 atoms): 545 to 1,062 s each on 16 vCPUs (AMD EPYC).", "r²SCAN relaxation of the stack, in our DFT code, 6 runs (105 to 109 atoms): 243 to 1,562 s each on 16 vCPUs (AMD EPYC, Intel Xeon).", "r²SCAN single point of a strained bulk crystal, in our DFT code (10 atoms): 263 s on 16 vCPUs (AMD EPYC).", "r²SCAN single point, in our DFT code, 4 runs (50 to 107 atoms): 394 to 4,367 s each on 16 vCPUs (Intel Xeon, Intel Xeon 6975P-C).", "r²SCAN relaxation of one of the parted halves, in our DFT code, 2 runs (50 to 55 atoms): 71 to 196 s each on 16 vCPUs (Intel Xeon).", "PBEsol relaxation of a bulk crystal, in our DFT code (2 atoms): 10 s on 8 vCPUs (AMD EPYC).", "PBEsol relaxation of a bulk crystal, in our DFT code (10 atoms): 85 s on 16 vCPUs (AMD EPYC).", "PBEsol single point, in our DFT code, 3 runs (50 to 107 atoms): 187 to 895 s each on 16 vCPUs (AMD EPYC 9R45, Intel Xeon 6975P-C, Intel Xeon Platinum 8488C).", "RPBE relaxation of a bulk crystal, in our DFT code (2 atoms): 7 s on 8 vCPUs (AMD EPYC).", "RPBE relaxation of a bulk crystal, in our DFT code (10 atoms): 83 s on 16 vCPUs (AMD EPYC).", "RPBE single point, in our DFT code, 3 runs (50 to 107 atoms): 150 to 1,945 s each on 16 vCPUs (AMD EPYC, Intel Xeon).", "PBEsol single point of a strained bulk crystal, in our DFT code (10 atoms): 433 s on 16 vCPUs (Intel Xeon).", "RPBE single point of a strained bulk crystal, in our DFT code, in which at least one calculation stopped for want of memory, 2 runs: 114 to 185 s each on 16 vCPUs (AMD EPYC, Intel Xeon 6975P-C).", "RPBE single point of a strained bulk crystal, in our DFT code (10 atoms): 55 s on one H100.", "r²SCAN transmission in our DFT code, 2 runs (212 atoms): 1,571 to 2,604 s each on 32 vCPUs (AMD EPYC 9755, Intel Xeon).", "PBEsol transmission in our DFT code (212 atoms): 1,302 s on 32 vCPUs (Intel Xeon).", "LAK transmission in our DFT code (212 atoms): 4,823 s on 32 vCPUs (Intel Xeon)."]}